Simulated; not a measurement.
{"formula": "Sr2Ag3AuGa4", "space_group": "P-4m2", "property": "Mössbauer parameters", "of": {"nucleus": "197Au"}, "method": {"name": "r²SCAN", "program": "dft", "known_error": "Those of linear gold(I) were 11 to 38% too small, and those of square-planar gold(III) up to 1.9 mm/s off, most of all where the measured one is near zero."}, "notes": ["Spin–orbit coupling is left out, which can move the gradients at and beside Au. In our tests it moved some heavy elements' by next to nothing, and Bi's in Bi₂Se₃ by over half.", "The line was fitted to shifts from −1.47 to +2.45 mm/s, so one outside that range may be further off."], "values": {"sites": {"Au": {"isomer_shift_mm_per_s": null, "quadrupole_splitting_mm_per_s": 0.63, "Vzz_1e21_V_per_m2": 5.92, "asymmetry": 0, "Vzz_axis": "along c"}}}, "structure": {"cell": {"a": 4.478, "c": 10.829}, "sites": [["Sr", "2g", 0, 0.5, 0.2498], ["Ag", "1a", 0, 0, 0], ["Ag", "2g", 0, 0.5, 0.6332], ["Au", "1b", 0.5, 0.5, 0], ["Ga", "1c", 0.5, 0.5, 0.5], ["Ga", "1d", 0, 0, 0.5], ["Ga", "2g", 0, 0.5, 0.8749]], "relaxed_in": "r²SCAN", "starting_structure": "a calculated one from the Alexandria database"}, "ground_state": {"method": "r²SCAN", "program": "dft", "energy_above_hull_meV_per_atom": 54, "magnetic_order": "none"}, "notes_on_the_results": {"notes": ["The parameters are for atoms at rest. Velocities are for the γ ray of 77.3 keV. The splitting has the sign of eQVzz, for the ground level's tabulated quadrupole moment Q of +547 mb (Stone, IAEA, INDC(NDS)-0833, 2021).", "At Au the isomer shift comes out as +3.89 mm/s.", "By Löwdin's projections in the DFT code, Au's d orbitals hold 9.59 electrons, and dxy + dx²−y² − (dxz + dyz)/2 − dz² is −0.01, with z along the axis of Vzz. These counts move charge from anions to cations, so they compare only between sites with like neighbours, and to about 0.03 electron. A positive imbalance makes Vzz more positive, but uneven p orbitals, which aren't counted, often outweigh it.", "The isomer shift is against a source in Pt, from the density at the nucleus by a straight line that is fitted to the measured shifts of 12 sites. It misses those by nearly a fifth of their range, so the shift isn't given as a value."]}, "run_times": {"this_property": ["r²SCAN single point with electric field gradients (10 atoms, 1,960 k-points): 88 s on 4 vCPUs (Intel Xeon).", "r²SCAN single point with electric field gradients on a coarser k-mesh as a check (10 atoms, 800 k-points): 67 s on 4 vCPUs (Intel Xeon).", "r²SCAN single point (10 atoms, 384 k-points): 43 s on 4 vCPUs (AMD EPYC).", "Together these used 13 vCPU-minutes."]}}